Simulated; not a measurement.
{"formula": "NdFe4Sb12", "space_group": "Im-3", "property": "orbital make-up of the electronic states", "method": {"name": "r²SCAN, with Löwdin's projections of the states", "program": "our DFT code", "known_error": "In our tests on 61 crystals, our DFT code and VASP agreed within 0.05 eV on a centre and 1 point on a share nine times in ten, but another choice of orbitals often changes a share by 10 to 60% of itself, and typically moves a centre by 0.1 eV, or by 0.3 for an early metal's d and 0.7 for a metal's p."}, "notes": ["Our DFT code projects the states on free atoms' orbitals, made orthogonal by Löwdin's method, and our own script averages over energy, so counts and shares are approximate.", "A shell's centre is the mean energy of the middle 80% of its filled states, over all its element's atoms, and its marks are the means around their 10% and 90% points. Its count includes its share of the bonds, so a formally empty shell has one too.", "Energies are from the Fermi level, and states are counted down to −12 eV, or −17 for Nd 5d, Sb 5s and Sb 5p. A shell may have gaps between its marks, so its centre is a mean and needn't be a level. Weight in a distant band can pull a mark far out, and the centre too.", "Densities of states are of both spins, and are converged to about 5%, except beside narrow peaks and in dips. Those at the Fermi level are averaged over about 0.1 eV, so beside a steep edge they take in its tail.", "The rest of the states lies in shells that aren't named, such as most elements' outer s, or in no orbital, as between the atoms. Most metals' empty p shells aren't projected on, so their neighbours' counts and shares take in part of that weight.", "The d shell of Nd is wide enough to take in part of the neighbours' states, so its weight in the filled states and at the Fermi level can be too high.", "These states are calculated without spin–orbit coupling, which would split Sb 5p.", "The remaining notes are on the crystal's structure and ground state.", "Nd is calculated as trivalent, with its 4f electrons held in the core, so their moment and levels are left out. Its PAW file is pslibrary's, regenerated with an added f projector that was set by agreement with VASP.", "r²SCAN puts the magnetic metals Cr, Fe and Co too low in energy beside many of their compounds, so one that has been made can seem unstable, most of all where that element is among its competing phases.", "r²SCAN can give a metal moments that are too large, or that the real one lacks, and can choose the wrong order."], "structure": {"cell": {"a": 9.175}, "sites": [["Nd", "2a", 0, 0, 0], ["Fe", "8c", 0.25, 0.25, 0.25], ["Sb", "24g", 0, 0.1606, 0.3354]], "relaxed_in": "r²SCAN", "starting_structure": "a calculated one from the Materials Project"}, "values": {"filled_shells": {"Nd 5d": {"electrons_per_atom": 2.3, "centre_eV": -3.14, "lower_mark_eV": null, "upper_mark_eV": -0.5}, "Fe 3d": {"electrons_per_atom": 7.1, "centre_eV": -1.76, "lower_mark_eV": -3.5, "upper_mark_eV": -0.5}, "Sb 5s": {"electrons_per_atom": 1.7, "centre_eV": -9.44, "lower_mark_eV": -11.7, "upper_mark_eV": -5.0}, "Sb 5p": {"electrons_per_atom": 3.3, "centre_eV": -3.25, "lower_mark_eV": -7.2, "upper_mark_eV": -1.0}}, "states_at_the_fermi_level_per_eV_per_atom": 0.21, "mean_states_per_eV_per_atom_in_ranges_from_the_fermi_level": {"−1.5 to 0 eV": 0.82, "−0.3 to 0 eV": 0.31, "0 to 0.3 eV": 0.17, "0 to 1.5 eV": 0.52}, "shares_at_the_fermi_level_percent": {"Fe 3d": 51, "Sb 5p": 31, "Nd 5d": 9, "Sb 5s": 4, "the rest": 5}, "states_at_the_fermi_level_per_eV_per_atom_of_its_element": {"Nd 5d": 0.34, "Fe 3d": 0.46, "Sb 5s": 0.012, "Sb 5p": 0.093}}, "ground_state": {"method": "r²SCAN", "program": "our DFT code", "energy_above_hull_meV_per_atom": 63, "magnetic_order_without_4f_moments": "antiferromagnetic"}, "notes_on_the_results": {"notes": ["Part of Nd 5d lies far down, among the s bands, which pull its lower mark down to −9.2 eV, so that isn't given as a value.", "Within 1.5 eV of the Fermi level the density of states, per eV and atom and averaged over about 0.1 eV, is highest (1.56) at −1.45 eV. It stays above half of that from −2.88 to −1.18 eV, which reaches beyond those 1.5 eV. Within 1.5 eV of the Fermi level it is lowest (0.11) at +0.30 eV."]}, "run_times": {"this_property": ["Our DFT code, r²SCAN single point with density of states (34 atoms, 4×4×4 k-mesh, 7×7×7 k-mesh for the density of states, spin-polarised): 2.0 min on 16 vCPUs (AMD EPYC)."]}}